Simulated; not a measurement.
{"formula": "HgIn2S4", "space_group": "Fd-3m", "property": "relaxed structure and ground state", "method": {"name": "r²SCAN0", "program": "dft", "in_general": "The crystal is relaxed with density functional theory in a plane-wave PAW code, using r²SCAN0, a hybrid of r²SCAN with a quarter of exact exchange, with spin. DFT starts from a learned potential's guess (PET-MAD or PET-OMat) where that lies near the starting structure, and from the starting structure too where the guess goes far. A few collinear magnetic orders are tried wherever a moment survives, and the relaxation keeps the starting symmetry unless such an order lowers it. All this is at 0 K, for perfectly ordered crystals, without zero-point energy, spin–orbit coupling, a Hubbard U or long-range dispersion forces. Here r²SCAN relaxes each crystal first and searches its magnetic orders. r²SCAN0 then relaxes it again on a coarser k-mesh, and its energy is corrected to the usual mesh by the change that r²SCAN shows between the two. In HSE06, where we tested it, that leaves an error of about 2 meV per atom in an insulator, and up to 20 in a metal. Where both functionals give a crystal no moments and a gap of over 0.15 eV, and r²SCAN shows that the coarser mesh displaces its structure, that is corrected in the same way."}, "values": {"volume_Å3_per_atom": 22.94, "density_g_per_cm3": 5.77, "formation_energy_eV_per_atom": -0.711, "band_gap_eV": 2.47, "least_direct_gap_eV": 2.75, "magnetic_order": "none"}, "structure": {"origin_choice": 2, "cell": {"a": 10.871}, "sites": [["Hg", "8a", 0.125, 0.125, 0.125], ["In", "16d", 0.5, 0.5, 0.5], ["S", "32e", 0.2601, 0.2601, 0.2601]], "relaxed_in": "r²SCAN0", "starting_structure": "a measured one from the Crystallography Open Database", "before_relaxation": {"space_group": "Fd-3m", "origin_choice": 2, "cell": {"a": 10.812}, "sites": [["Hg", "8a", 0.125, 0.125, 0.125], ["In", "16d", 0.5, 0.5, 0.5], ["S", "32e", 0.263, 0.263, 0.263]]}}, "measured": ["Measured at an unlisted temperature: a = 10.812 Å (Hahn and Klingler, Zeitschrift für anorganische und allgemeine Chemie, 1950; COD 9012324). The relaxed volume is 1.6% larger. In the measured cell, the relaxed fractional coordinates put every atom within 0.06 Å of its measured place."], "notes_on_the_results": {"notes": ["Relaxed HgIn₂S₄: space group Fd-3m, 14 atoms in the primitive cell, 22.94 Å³ per atom, 5.77 g/cm³", "Neighbours: Hg has 4 S at 2.54 Å [HgS₄ tetrahedron]. In has 6 S at 2.61 Å [InS₆ octahedron, angles 85 to 95°]. S has 1 Hg at 2.54 Å and 3 In at 2.61 Å. The shortest In–In distance is 3.84 Å.", "Formation energy: −0.711 eV per atom, from bcc Hg (space group Im-3m; r²SCAN0 puts this form 18 meV per atom lower than α-Hg), tetragonal In (space group I4/mmm) and orthorhombic S₈ (space group Fddd).", "Magnetism: no moments.", "r²SCAN had relaxed the crystal to 23.40 Å³ per atom.", "Band gap (r²SCAN0): 2.47 eV, indirect, from a point near k = (0.59, 0.59, 0) to Γ. The least direct gap is 2.75 eV, at Γ. On this structure r²SCAN's gap is 1.04 eV, and its least direct gap is 1.31 eV. Here k is in the reciprocal axes of the conventional cell."]}, "run_times": {"this_calculation": ["r²SCAN single point, 5 runs (14 atoms): from 7 s (3×3×3 k-mesh) to 11 s (128 k-points) on 4 vCPUs (Intel Xeon), summing to 47 s.", "r²SCAN relaxation (14 atoms, 4×4×4 k-mesh, 4 steps): 13 s on 4 vCPUs (Intel Xeon).", "r²SCAN0 relaxation (14 atoms, 3×3×3 k-mesh, 5 steps): 32 s on 16 vCPUs (Intel Xeon).", "r²SCAN single point with band energies, 3 runs (14 atoms, 3×3×3 k-mesh): from 12 s (bands at 21 k-points) to 16 s (bands at 15 k-points) on 4 vCPUs (Intel Xeon), summing to 42 s.", "r²SCAN0 single point with band energies (14 atoms, 4×4×4 k-mesh, bands at 1 k-point): 48 s on 16 vCPUs (AMD EPYC).", "Together these used 28 vCPU-minutes."]}}